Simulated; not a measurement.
{"formula": "Co3SnB", "space_group": "Pm-3m", "property": "magnetocrystalline anisotropy and orbital moments", "method": {"name": "r²SCAN with spin–orbit coupling, by second variation with a local stand-in for r²SCAN's exchange–correlation kernel in the spins' response", "program": "dft", "known_error": "We haven't tested its orbital moments against measurements."}, "notes": ["Orbital moments are means over a site's atoms, within atomic spheres, in second variation, and positive where parallel to the atom's spin.", "The finest k-mesh has 686 points, with 45 empty bands and a smearing of 0.1 eV.", "The remaining notes are on the crystal's structure and ground state.", "r²SCAN puts the magnetic metals Cr, Fe and Co too low in energy beside many of their compounds, so one that has been made can seem unstable, most of all where that element is among its competing phases. r²SCAN puts grey tin, the reference for Sn, about 0.1 eV per atom too far below white tin, the metal (against the real difference in Mehl et al., arXiv:2010.07168). So a metal's formation energy can be about 0.1 eV too high for each Sn atom, as our fit to measured intermetallics also finds, with a wide scatter. That changes its energy above the hull only where elemental Sn is a competing phase.", "r²SCAN can give a metal moments that are too large, or that the real one lacks, and can choose the wrong order."], "values": {"anisotropy_constant_MJ_per_m3": null, "spin_magnetisation_T": 0.53, "orbital_moments_μB": {"spins along a": {"Co": 0.018}}}, "structure": {"cell": {"a": 3.857}, "sites": [["Co", "3c", 0, 0.5, 0.5], ["Sn", "1a", 0, 0, 0], ["B", "1b", 0.5, 0.5, 0.5]], "relaxed_in": "r²SCAN", "starting_structure": "a calculated one from the Alexandria database"}, "ground_state": {"method": "r²SCAN", "program": "dft", "energy_above_hull_meV_per_atom": 136, "magnetic_order": "ferromagnetic"}, "notes_on_the_results": {"notes": ["Spin–orbit coupling is added to the collinear state by second variation. In r²SCAN the spin moments within atomic spheres are Co 0.95, B −0.07 μB.", "The crystal and its order are cubic, so to second order in the coupling no direction is favoured. The fourth-order constant that is left isn't calculated. In a metal it is usually some hundredths of a MJ/m³, but can be much more where an atom has a large orbital moment."]}, "run_times": {"this_property": ["r²SCAN single point with force-theorem magnetic anisotropy (5 atoms, 686 k-points, spin-polarised): 24 s on 4 vCPUs (AMD EPYC)."]}}